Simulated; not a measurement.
{"formula": "CaMg2N2", "space_group": "P-3m1", "property": "refractive index and optical absorption", "method": {"name": "r²SCAN by independent particles, moved to HSE06's gap, without excitons, local fields, phonons or spin–orbit coupling", "program": "dft", "known_error": "In our tests on 54 crystals with direct gaps over 1.2 eV, it missed the refractive index measured below the gap by 3% on average, while Abbe numbers were about a quarter too high, and absorption near the edge was often only half the measured."}, "notes": ["The onsets share the error of HSE06's gap. In our tests on 150 semiconductors to which it gave 1 to 4 eV, HSE06 missed the measured gap by 0.3 eV on average, and was up to about 1 eV too narrow in ionic ones.", "The remaining notes are on the crystal's structure and ground state.", "The gap in r²SCAN is typically 20 to 30% too narrow, by our tests."], "structure": {"cell": {"a": 3.53, "c": 6.055}, "sites": [["Ca", "1a", 0, 0, 0], ["Mg", "2d", "1/3", "2/3", 0.3598], ["N", "2d", "1/3", "2/3", 0.733]], "relaxed_in": "r²SCAN", "starting_structure": "a calculated one from the Materials Project"}, "values": {"refractive_index_at_long_wavelengths": 2.2, "electronic_permittivity": 4.85, "refractive_index_at_589_nm": 2.31, "refractive_index_at_589_nm_by_polarisation": {"across c": 2.27, "along c": 2.37}, "birefringence_at_long_wavelengths": 0.085, "birefringence_at_589_nm": 0.098, "abbe_number": 15, "onset_of_direct_absorption_at_1_per_μm_eV": 3.31, "onset_above_band_gap_eV": 0.05, "onset_of_direct_absorption_at_10_per_μm_eV": 4.14, "direct_absorption_at_589_nm_per_μm": 0, "efficiency_of_an_ideal_solar_cell_0.5_μm_thick_by_direct_absorption_percent": 2.2}, "ground_state": {"method": "r²SCAN", "program": "dft", "energy_above_hull_meV_per_atom": 0, "magnetic_order": "none"}, "notes_on_the_results": {"notes": ["Every transition is moved up by 0.49 eV, which makes the least direct gap 3.26 eV, as in HSE06. That is also its band gap.", "The transition across r²SCAN's least direct gap, at Γ, is allowed: its Kane energy 2|p|²/m is 4.0 eV, as a mean over polarisations (0.00 across c and 12 along c). Another strong transition lies only 0.07 eV higher, and isn't counted.", "The polarisations' onsets lie close together: their spread, from where one reaches 1 per μm to where all do, is 0.08 eV.", "Up to 10 eV, the mean ε₂, smoothed, has peaks of 6.4 at 5.3 eV, 6.9 at 6.6 eV and 6.1 at 8.5 eV."]}, "run_times": {"this_property": ["HSE06 single point with band energies (5 atoms, 196 k-points, bands at 2 k-points): 11 s on 16 vCPUs (Intel Xeon).", "r²SCAN single point with independent-particle optics, 2 runs (5 atoms, 288 k-points): 4 s (1 k-point for the optics, 14 empty bands) and 20 s (21 empty bands) on 4 vCPUs (AMD EPYC).", "Together these used 4.5 vCPU-minutes."]}}